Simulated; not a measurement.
{"formula": "NbNi2Zn2", "space_group": "Cmmm", "property": "orbital make-up of the electronic states", "method": {"name": "r²SCAN, with Löwdin's projections of the states", "program": "our DFT code", "known_error": "In our tests on 61 crystals, our DFT code and VASP agreed within 0.05 eV on a centre and 1 point on a share nine times in ten, but another choice of orbitals often changes a share by 10 to 60% of itself, and typically moves a centre by 0.1 eV, or by 0.3 for an early metal's d and 0.7 for a metal's p."}, "notes": ["Our DFT code projects the states on free atoms' orbitals, made orthogonal by Löwdin's method, and our own script averages over energy, so counts and shares are approximate.", "A shell's centre is the mean energy of the middle 80% of its filled states, over all its element's atoms, and its marks are the means around their 10% and 90% points. Its count includes its share of the bonds, so a formally empty shell has one too.", "In our tests against measurement (in arXiv:1505.05245 and arXiv:2007.11150), r²SCAN put the d states of Zn and Cd 1.6 to 3.2 eV too high.", "Energies are from the Fermi level, and states are counted down to −12 eV, or −17 for Nb 4d and Zn 3d. A shell may have gaps between its marks, so its centre is a mean and needn't be a level. Weight in a distant band can pull a mark far out, and the centre too.", "Densities of states are of both spins, and are converged to about 5%, except beside narrow peaks and in dips. Those at the Fermi level are averaged over about 0.1 eV, so beside a steep edge they take in its tail.", "The rest of the states lies in shells that aren't named, such as most elements' outer s, or in no orbital, as between the atoms. Most metals' empty p shells aren't projected on, so their neighbours' counts and shares take in part of that weight."], "structure": {"cell": {"a": 2.695, "b": 18.362, "c": 2.744}, "sites": [["Nb", "2a", 0, 0, 0], ["Ni", "4j", 0, 0.3982, 0.5], ["Zn", "4i", 0, 0.1874, 0]], "relaxed_in": "r²SCAN", "starting_structure": "a calculated one from the Alexandria database"}, "values": {"filled_shells": {"Nb 4d": {"electrons_per_atom": 4.4, "centre_eV": -2.53, "lower_mark_eV": -4.5, "upper_mark_eV": -0.5}, "Ni 3d": {"electrons_per_atom": 8.9, "centre_eV": -2.06, "lower_mark_eV": -3.5, "upper_mark_eV": -1.0}, "Zn 3d": {"electrons_per_atom": 10.0, "centre_eV": -7.52, "lower_mark_eV": -8.0, "upper_mark_eV": -7.0}}, "states_at_the_fermi_level_per_eV_per_atom": 0.55, "mean_states_per_eV_per_atom_in_ranges_from_the_fermi_level": {"−1.5 to 0 eV": 0.91, "−0.3 to 0 eV": 0.56, "0 to 0.3 eV": 0.5, "0 to 1.5 eV": 0.51}, "shares_at_the_fermi_level_percent": {"Ni 3d": 46, "Nb 4d": 30, "the rest": 24}, "states_at_the_fermi_level_per_eV_per_atom_of_its_element": {"Nb 4d": 0.84, "Ni 3d": 0.63, "Zn 3d": 0.006}}, "ground_state": {"method": "r²SCAN", "program": "our DFT code", "energy_above_hull_meV_per_atom": 117, "magnetic_order": "none"}, "notes_on_the_results": {"notes": ["Within 1.5 eV of the Fermi level the density of states, per eV and atom and averaged over about 0.1 eV, is highest (2.35) at the lower end of that range. Within 1.5 eV of the Fermi level it is lowest (0.38) at +1.35 eV."]}, "run_times": {"this_property": ["Our DFT code, r²SCAN single point with density of states (5 atoms, 13×13×13 k-mesh, 15,000-point k-mesh for the density of states): 35 s on 16 vCPUs (Intel Xeon)."]}}